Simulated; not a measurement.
{"formula": "SrAu2P4", "space_group": "Fddd", "property": "orbital make-up of the electronic states", "method": {"name": "r²SCAN, with Löwdin's projections of the states", "program": "our DFT code", "known_error": "In our tests on 61 crystals, our DFT code and VASP agreed within 0.05 eV on a centre and 1 point on a share nine times in ten, but another choice of orbitals often changes a share by 10 to 60% of itself, and typically moves a centre by 0.1 eV, or by 0.3 for an early metal's d and 0.7 for a metal's p."}, "notes": ["Our DFT code projects the states on free atoms' orbitals, made orthogonal by Löwdin's method, and our own script averages over energy, so counts and shares are approximate.", "A shell's centre is the mean energy of the middle 80% of its filled states, over all its element's atoms, and its marks are the means around their 10% and 90% points. Its count includes its share of the bonds, so a formally empty shell has one too.", "Energies are from the valence-band top, and states are counted down to −12 eV, or −17 for P 3p. A shell may have gaps between its marks, so its centre is a mean and needn't be a level. Weight in a distant band can pull a mark far out, and the centre too.", "The shares of the highest filled and the lowest empty state are means over any states that are degenerate with them. Those within 0.3 eV can differ, since a flatter band nearby can outweigh that state.", "The empty d shell of Sr is projected on for the shares, and not for the counts.", "The d shell of Sr is wide enough to take in part of the neighbours' states, so its weight in the filled states can be too high.", "These states are calculated without spin–orbit coupling, which would split Au 5d."], "caution": "Some of these results are doubtful; see the notes after them.", "structure": {"origin_choice": 2, "cell": {"a": 6.182, "b": 9.184, "c": 21.999}, "sites": [["Sr", "8a", 0.125, 0.125, 0.125], ["Au", "16g", 0.125, 0.125, 0.2949], ["P", "32h", 0.0551, 0.014, 0.5476]], "relaxed_in": "r²SCAN", "starting_structure": "a calculated one, made by putting other elements into a structure from the Materials Project or the Crystallography Open Database and relaxing it with the learned potential PET-OMat"}, "values": {"filled_shells": {"Au 5d": {"electrons_per_atom": 9.6, "centre_eV": -4.96, "lower_mark_eV": -6.3, "upper_mark_eV": -3.7}, "P 3p": {"electrons_per_atom": 3.6, "centre_eV": -4.16, "lower_mark_eV": -9.1, "upper_mark_eV": -1.4}}, "shares_within_0.3_eV_of_the_valence_band_top_percent": {"P 3p": 86, "Sr 4d": 4, "Au 5d": 1, "the rest": 10}, "shares_within_0.3_eV_of_the_conduction_band_bottom_percent": {"P 3p": 19, "Sr 4d": 13, "Au 5d": 5, "the rest": 63}, "shares_of_the_highest_filled_state_percent": {"P 3p": 89, "Sr 4d": 2, "Au 5d": 1, "the rest": 8}, "shares_of_the_lowest_empty_state_percent": {"Sr 4d": 13, "P 3p": 8, "Au 5d": 4, "the rest": 75}}, "ground_state": {"method": "r²SCAN", "program": "our DFT code", "energy_above_hull_meV_per_atom": 22, "magnetic_order": "none"}, "notes_on_the_results": {"notes": ["The rest of the states lies in shells that aren't named, such as most elements' outer s, or in no orbital, as between the atoms. At the conduction-band bottom it is so large that the named shells are a poor description. Most metals' empty p shells aren't projected on, so their neighbours' counts and shares take in part of that weight.", "The remaining notes are on the crystal's structure and ground state.", "In r²SCAN, a gap as narrow as this crystal's is often half the real one, or less."]}, "run_times": {"this_property": ["Our DFT code, r²SCAN single point with density of states, 2 runs (14 atoms, 6×6×6 k-mesh, 11×11×11 k-mesh for the density of states): 37 to 38 s each on 16 vCPUs (AMD EPYC).", "Of these, the runs added for the analysis of the shells (methods run: r²SCAN) used 10 vCPU-minutes.", "Of these, the runs added for the analysis of the band edges (methods run: r²SCAN) used 9.9 vCPU-minutes.", "A calculation may also rest on runs that weren't added for it."]}}